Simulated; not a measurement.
{"formula": "Ac2RuO6", "space_group": "P2_1/c", "property": "magnetic ground state among collinear orders", "method": {"name": "r²SCAN", "program": "dft", "known_error": "On insulators without a U in our tests, it told rightly whether a magnet has a net moment or is an antiferromagnet in 124 of 135, missed measured ordered moments by 0.4 μB on average, and gave an order to 9 of 22 that really have none."}, "notes": ["The moments are spins alone, and a site's is that within a sphere whose radius is about 0.4 of its atom's shortest bond. That holds only a third to three quarters of a 4d or 5d ion's spin.", "A label such as O1 counts that element's sites, in the structure's order.", "The values with spin–orbit coupling rest on a further run, with no atom moved and the spins started along c. All the others leave it out.", "The magnetic orders were compared without spin–orbit coupling, which is strong on Ru, and can change which is lowest."], "caution": "Some of these results are doubtful; see the notes after them.", "structure": {"cell": {"a": 5.6, "b": 6.523, "c": 9.129, "beta": 122.42}, "sites": [["Ac", "4e", 0.2834, 0.0939, 0.746], ["Ru", "2a", 0, 0, 0], ["O", "4e", 0.1257, 0.0418, 0.2355], ["O", "4e", 0.1881, 0.7392, 0.0568], ["O", "4e", 0.3393, 0.1436, 0.0452]], "relaxed_in": "r²SCAN", "starting_structure": "a calculated one from the Alexandria database"}, "values": {"magnetic_order": "ferromagnetic", "kind_of_order_is_decided_in_this_method": false, "net_moment_μB_per_formula_unit": 2.0, "magnetisation_T": 0.17, "site_moments_μB": {"Ru": 1.02, "O1": 0.08, "O2": 0.07, "O3": 0.1}, "with_spin_orbit": {"sizes_of_spin_moments_μB": {"Ru": 1.01}, "net_spin_moment_μB_per_formula_unit": 1.99}, "without_it_on_the_same_k_points": {"sizes_of_spin_moments_μB": {"Ru": 1.02}, "net_spin_moment_μB_per_formula_unit": 2.0}, "list_of_orders": [{"order": "parallel spins", "energy_meV_per_magnetic_atom": 0}, {"order": "spins opposed in all of the Ru–Ru pairs at 5.61 Å, none at 5.95 Å and none at 6.52 Å", "energy_meV_per_magnetic_atom": 1.7}, {"order": "spins opposed in 1/3 of the Ru–Ru pairs at 5.61 Å, half at 5.95 Å and none at 6.52 Å", "energy_meV_per_magnetic_atom": 3.8}, {"order": "spins opposed in 2/3 of the Ru–Ru pairs at 5.61 Å, half at 5.95 Å and none at 6.52 Å", "energy_meV_per_magnetic_atom": 4.9}]}, "ground_state": {"method": "r²SCAN", "program": "dft", "energy_above_hull_meV_per_atom": 17}, "notes_on_the_results": {"notes": ["By their coarse meshes of k-points, the list's energies can be several meV off.", "The magnetic order is undecided, since the lowest states are too close to rank with confidence. One of them has opposed spins and no net moment, and the values are for another.", "This is the lowest state found from nine collinear starts. The list's distances and energies, per Ru, are from rougher runs with fewer k-points, on the structure relaxed from parallel spins. With the full k-points, and relaxed only where that promised a gain, the best other state lies 1.6 meV per Ru higher. The gap depends on the order: in r²SCAN and on the same k-points, another state, with opposed spins and no net moment, has a gap of 0.20 eV. The list leaves out further states, from +5.9 up.", "Without a U, the gap in r²SCAN of a compound with moments on an open d shell can be several times too narrow."]}}